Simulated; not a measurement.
{"material": "amorphous La₀.₇Sc₀.₃O₁.₅ on 4H-SiC", "family": "amorphous insulators on GaN and silicon carbide", "design": {"channel": "4H-SiC", "host": "La", "guest": "Sc", "share": 0.3, "nitrogen": 0}, "what": "one cell of amorphous La₀.₇Sc₀.₃O₁.₅", "formula": "La28Sc12O60", "method": "Quenched from the melt with the learned potential PET-MAD, which also gave the vibrations, and relaxed with its cell in r²SCAN (our DFT code). The gap with vibrations is from one snapshot, so its difference from the gap at rest is noisy. A gap is at Γ. It passes over one filled level for every 20 anions, and up to as many empty ones that are spread over fewer than ten atoms. The optical permittivity is from r²SCAN in VASP.", "check_against_measurements": {"summary": "Barriers for holes were compared with 18 photoemission values from three groups, mostly of simple oxides on GaN. A change of insulator within one group's values was 0.63 eV off, against 1.03 eV for predicting no change, but among the metal oxides alone it was hardly better than predicting no change. Barriers for electrons failed the same check (1.6 eV off, no better than no change), and oxynitrides, the interface's own dipole and the other properties are unchecked.", "properties": {"barrier for holes": {"bar": "missed, with an error in a change of 0.63 eV, where 0.5 was allowed and predicting no change gives 1.03", "least_change_taken_as_resolved": "0.65 eV"}}, "failed": {"barrier for electrons": "an error in a change of 1.63 eV, against a bar of 0.50 and 1.60 for predicting no change"}}, "known_limit": "Against 12 measured cases on GaN and SiC, ten of this method's conduction edges were within about 0.8 eV, as often high as low. MgO's was about 3 eV too low, and that of an oxide of Al and Ti 1.5 eV too high. So a change in the barrier for electrons between insulators was no better than predicting none.", "caveats": ["By our own rule, a cell is partly crystallised if its cations' strongest Bragg peak is over half a perfect crystal's. Glassy ones have 0.15 to 0.4 of it, and some lie between.", "The hybrid's gaps of these glasses can miss those of real films by about 2 eV either way. Silica's is 9.9 eV against a measured 8.9 (Afanas'ev and Stesmans, 2000), and MgO's barriers on GaN are 2.3 eV for holes and 0.1 for electrons, against a measured 1.2 and 2.8 (Supardan and colleagues, 2019)."], "quench_ps": 13.8, "partly_crystallised": false, "density_g_cm3": 5.336, "optical_permittivity_zz": 4.061, "gap_ev": {"r2scan": 3.781, "hse06": 4.789, "dielectric_dependent_pbe0": 5.496, "dielectric_dependent_pbe0_with_vibrations": 5.183}, "cations": {"La": {"anions_around": 6.143, "median_bond_angstrom": 2.446}, "Sc": {"anions_around": 5.5, "median_bond_angstrom": 2.105}}, "largest_force_left_ev_angstrom": 0.048, "structure_from_learned_potential": {"lattice_angstrom": [[11.84, 0.0, 0.0], [0.0, 11.84, 0.0], [0.0, 0.0, 11.84]], "sites_fractional": [["O", 0.7615, 0.9546, 0.9331], ["Sc", 0.3872, 0.9226, 0.9787], ["O", 0.3262, 0.8219, 0.662], ["O", 0.0561, 0.0476, 0.0297], ["La", 0.7988, 0.5993, 0.9513], ["Sc", 0.5843, 0.3727, 0.4376], ["O", 0.8858, 0.4058, 0.5598], ["La", 0.15, 0.8705, 0.7724], ["O", 0.6127, 0.5429, 0.4531], ["O", 0.7628, 0.955, 0.2166], ["La", 0.5109, 0.7481, 0.7732], ["O", 0.7564, 0.1732, 0.725], ["Sc", 0.5066, 0.6811, 0.4703], ["O", 0.8353, 0.5146, 0.1392], ["O", 0.5174, 0.2431, 0.9179], ["La", 0.1145, 0.9966, 0.4184], ["La", 0.8698, 0.336, 0.7609], ["La", 0.3073, 0.6574, 0.0234], ["O", 0.2634, 0.8618, 0.4122], ["La", 0.9052, 0.0546, 0.6236], ["O", 0.188, 0.0696, 0.7618], ["O", 0.3351, 0.8343, 0.133], ["Sc", 0.0267, 0.599, 0.7787], ["La", 0.411, 0.9887, 0.6109], ["O", 0.2178, 0.5958, 0.1896], ["O", 0.3254, 0.3388, 0.7351], ["O", 0.4507, 0.5645, 0.7823], ["O", 0.9085, 0.2185, 0.9411], ["O", 0.9155, 0.9029, 0.4221], ["Sc", 0.6404, 0.1747, 0.5949], ["Sc", 0.8432, 0.8484, 0.8178], ["O", 0.2715, 0.1095, 0.515], ["La", 0.3691, 0.1969, 0.3682], ["O", 0.3468, 0.6276, 0.5024], ["O", 0.1577, 0.2533, 0.925], ["O", 0.8206, 0.6982, 0.3965], ["O", 0.9285, 0.6214, 0.6307], ["O", 0.7636, 0.7262, 0.1533], ["O", 0.058, 0.3975, 0.0996], ["Sc", 0.9586, 0.7635, 0.5246], ["La", 0.4826, 0.1771, 0.0977], ["La", 0.703, 0.5873, 0.2791], ["La", 0.617, 0.0713, 0.8408], ["O", 0.1937, 0.0483, 0.25], ["O", 0.942, 0.4775, 0.8968], ["O", 0.0064, 0.792, 0.2008], ["Sc", 0.2219, 0.753, 0.5348], ["O", 0.8414, 0.8499, 0.646], ["La", 0.8485, 0.329, 0.0973], ["La", 0.6444, 0.8382, 0.054], ["O", 0.0198, 0.4493, 0.3624], ["O", 0.2304, 0.8232, 0.9445], ["O", 0.9397, 0.7199, 0.8699], ["O", 0.5345, 0.7081, 0.3037], ["O", 0.1911, 0.424, 0.5214], ["O", 0.0277, 0.161, 0.4941], ["O", 0.4232, 0.3888, 0.3884], ["La", 0.1513, 0.2059, 0.1293], ["La", 0.3312, 0.1703, 0.8436], ["O", 0.6186, 0.7124, 0.6037], ["O", 0.6223, 0.9928, 0.6435], ["O", 0.4738, 0.7624, 0.966], ["La", 0.2762, 0.5222, 0.6982], ["O", 0.0872, 0.8691, 0.5762], ["O", 0.9323, 0.1997, 0.2162], ["Sc", 0.0956, 0.4128, 0.9382], ["O", 0.0, 0.1988, 0.7204], ["La", 0.149, 0.9008, 0.1202], ["Sc", 0.0452, 0.1237, 0.868], ["O", 0.7179, 0.4796, 0.8029], ["Sc", 0.0311, 0.5049, 0.5352], ["O", 0.7018, 0.1851, 0.1142], ["O", 0.4362, 0.9668, 0.8172], ["O", 0.7134, 0.3484, 0.3245], ["La", 0.6981, 0.8778, 0.5137], ["O", 0.1502, 0.6766, 0.6942], ["O", 0.492, 0.0688, 0.27], ["La", 0.6829, 0.1259, 0.304], ["O", 0.0877, 0.6577, 0.4576], ["La", 0.533, 0.3761, 0.7719], ["O", 0.5538, 0.1998, 0.446], ["O", 0.9681, 0.9736, 0.8072], ["O", 0.3174, 0.0765, 0.0201], ["O", 0.7726, 0.1203, 0.484], ["O", 0.325, 0.2673, 0.1914], ["La", 0.2729, 0.5044, 0.3648], ["La", 0.1614, 0.2497, 0.6205], ["La", 0.7404, 0.5524, 0.6099], ["La", 0.9047, 0.2893, 0.4011], ["O", 0.6369, 0.3574, 0.6005], ["La", 0.4173, 0.883, 0.2972], ["O", 0.6986, 0.749, 0.8678], ["O", 0.537, 0.9967, 0.0261], ["O", 0.501, 0.1732, 0.6992], ["O", 0.0713, 0.4432, 0.7106], ["Sc", 0.8608, 0.8243, 0.2748], ["La", 0.0247, 0.5754, 0.2163], ["O", 0.1833, 0.5511, 0.8998], ["La", 0.8605, 0.0567, 0.0686], ["O", 0.5043, 0.8643, 0.4771]]}, "structure_after_r2scan": {"lattice_angstrom": [[11.809, 0.034, 0.464], [0.034, 11.77, 0.021], [0.464, 0.021, 12.084]], "sites_fractional": [["O", 0.7612, 0.9604, 0.9338], ["Sc", 0.3838, 0.9254, 0.9883], ["O", 0.336, 0.8336, 0.6653], ["O", 0.0547, 0.0391, 0.0226], ["La", 0.7788, 0.5929, 0.9395], ["Sc", 0.5955, 0.3707, 0.4377], ["O", 0.8994, 0.3929, 0.5706], ["La", 0.1542, 0.8753, 0.7845], ["O", 0.6134, 0.5402, 0.4565], ["O", 0.7635, 0.9456, 0.2199], ["La", 0.5137, 0.7567, 0.7788], ["O", 0.7561, 0.1742, 0.724], ["Sc", 0.5226, 0.6903, 0.4787], ["O", 0.7099, 0.4833, 0.0881], ["O", 0.5175, 0.2453, 0.9187], ["La", 0.1305, 0.9983, 0.4248], ["La", 0.8655, 0.3372, 0.7623], ["La", 0.3167, 0.6463, 0.0062], ["O", 0.2836, 0.865, 0.4216], ["La", 0.9112, 0.0614, 0.6342], ["O", 0.1946, 0.0756, 0.7671], ["O", 0.3259, 0.8444, 0.1411], ["Sc", 0.0215, 0.6005, 0.7664], ["La", 0.4225, 0.9965, 0.6042], ["O", 0.2423, 0.5835, 0.186], ["O", 0.3308, 0.3435, 0.7284], ["O", 0.4344, 0.5741, 0.8182], ["O", 0.9037, 0.2222, 0.9504], ["O", 0.9261, 0.8642, 0.4169], ["Sc", 0.6451, 0.1751, 0.5959], ["Sc", 0.847, 0.8515, 0.8169], ["O", 0.2799, 0.1123, 0.5137], ["La", 0.3678, 0.2237, 0.3734], ["O", 0.3652, 0.6316, 0.5295], ["O", 0.1521, 0.2582, 0.9299], ["O", 0.7467, 0.7151, 0.3782], ["O", 0.9352, 0.6185, 0.6212], ["O", 0.7577, 0.7124, 0.1414], ["O", 0.0288, 0.4135, 0.1007], ["Sc", 0.9831, 0.769, 0.5391], ["La", 0.4767, 0.1784, 0.1014], ["La", 0.6605, 0.5799, 0.259], ["La", 0.6138, 0.0697, 0.8397], ["O", 0.159, 0.0352, 0.2428], ["O", 0.9375, 0.4799, 0.8832], ["O", 0.999, 0.7593, 0.1918], ["Sc", 0.2395, 0.7584, 0.5482], ["O", 0.8547, 0.8559, 0.6483], ["La", 0.8275, 0.3313, 0.1147], ["La", 0.6456, 0.8395, 0.0468], ["O", 0.9945, 0.4627, 0.3684], ["O", 0.2387, 0.8196, 0.946], ["O", 0.9409, 0.7239, 0.86], ["O", 0.4878, 0.6775, 0.3103], ["O", 0.2057, 0.4063, 0.4823], ["O", 0.0346, 0.1594, 0.4991], ["O", 0.4577, 0.4012, 0.3529], ["La", 0.1437, 0.1962, 0.1298], ["La", 0.331, 0.1741, 0.8466], ["O", 0.6214, 0.7119, 0.6114], ["O", 0.6222, 0.9935, 0.6453], ["O", 0.478, 0.7654, 0.9746], ["La", 0.2832, 0.5294, 0.708], ["O", 0.0989, 0.8779, 0.5843], ["O", 0.9269, 0.1955, 0.2187], ["Sc", 0.0818, 0.4155, 0.9423], ["O", 0.0049, 0.2046, 0.7271], ["La", 0.1376, 0.8877, 0.1216], ["Sc", 0.0451, 0.129, 0.8707], ["O", 0.7123, 0.4862, 0.7856], ["Sc", 0.0471, 0.4989, 0.524], ["O", 0.694, 0.18, 0.1273], ["O", 0.4398, 0.9661, 0.8261], ["O", 0.7285, 0.3411, 0.3262], ["La", 0.7194, 0.8777, 0.5132], ["O", 0.1537, 0.6883, 0.7008], ["O", 0.4832, 0.0798, 0.2766], ["La", 0.678, 0.1168, 0.3103], ["O", 0.1186, 0.6561, 0.4666], ["La", 0.5339, 0.3788, 0.774], ["O", 0.5509, 0.2005, 0.4579], ["O", 0.9712, 0.9794, 0.8076], ["O", 0.3135, 0.0844, 0.0234], ["O", 0.7771, 0.1125, 0.4842], ["O", 0.309, 0.2591, 0.1997], ["La", 0.3175, 0.5378, 0.3606], ["La", 0.1682, 0.2573, 0.6196], ["La", 0.7466, 0.5479, 0.5934], ["La", 0.9096, 0.281, 0.4042], ["O", 0.6427, 0.3568, 0.5985], ["La", 0.4261, 0.8802, 0.2904], ["O", 0.6973, 0.7581, 0.8634], ["O", 0.5306, 0.9958, 0.0359], ["O", 0.5034, 0.1771, 0.706], ["O", 0.0906, 0.4518, 0.6915], ["Sc", 0.8461, 0.8037, 0.2669], ["La", 0.0524, 0.5684, 0.2205], ["O", 0.1806, 0.5459, 0.9018], ["La", 0.8577, 0.0575, 0.0679], ["O", 0.5289, 0.8692, 0.4605]]}, "run_times": ["r²SCAN and HSE06 on the channel's crystal in our DFT code (8 atoms): 8 s on 16 vCPUs (Intel Xeon).", "melt, quench and vibrations of the glass with PET-MAD, 6 runs (100 atoms): 1,691 to 1,967 s each on 4 vCPUs (AMD EPYC).", "r²SCAN relaxation of the glass in our DFT code, 6 runs (100 atoms): 163 to 811 s each on 16 vCPUs (AMD EPYC, Intel Xeon).", "levels of the glass in our DFT code, once with HSE06 and twice with dielectric-dependent PBE0, 6 runs (100 atoms): 260 to 1,423 s each on 16 vCPUs (AMD EPYC, Intel Xeon).", "melt and quench of the insulator on the channel with PET-MAD, 10 runs (270 atoms): 634 to 1,962 s each on 16 vCPUs (AMD EPYC, Intel Xeon).", "r²SCAN relaxation of the stack in our DFT code, 10 runs (366 atoms): 245 to 580 s each on 16 vCPUs (AMD EPYC, Intel Xeon)."]}